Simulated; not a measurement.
{"formula": "CaMgMnO4F", "space_group": "C2/c", "property": "magnetocrystalline anisotropy and orbital moments", "method": {"name": "r²SCAN with spin–orbit coupling, in the projected form, by second variation", "program": "dft", "known_error": "Our tests hardly cover such a crystal, and so don't give its error. r²SCAN has no unique form for spins that can tilt. On 60 random magnets with small cells, in the DFT code but with older PAW data and coarser k-meshes, the spin–orbit part in its multicollinear form, which we trust less, differed from the projected form's by a median of 21%, and had the other sign for 6. In the projected form, second variation came within 10% of self-consistent runs for 56 of the 58 of those that had both."}, "notes": ["These values belong to the calculated collinear order, which may well not be the real one, and another order would have others.", "The anisotropy is for 0 K, and includes the dipolar energy. We haven't tested the orbital moments against measurements.", "An element's sites are numbered as they come in the structure.", "The remaining notes are on the crystal's structure and ground state.", "In our tests on oxides, the gap in r²SCAN with a U missed measured ones by 0.5 eV on average, and was about as often too wide as too narrow.", "r²SCAN+U can choose the wrong magnetic order, or give one to a crystal that really has none."], "caution": "Some of these results are doubtful; see the notes after them.", "structure": {"cell": {"a": 6.714, "b": 8.922, "c": 7.041, "beta": 113.38}, "sites": [["Ca", "4e", 0, 0.3329, 0.25], ["Mg", "4a", 0, 0, 0], ["Mn", "4e", 0, 0.6792, 0.25], ["O", "8f", 0.1142, 0.2156, 0.6189], ["O", "8f", 0.1774, 0.439, 0.9209], ["F", "4e", 0, 0.0807, 0.25]], "relaxed_in": "r²SCAN+U (U = 1.7 eV on Mn)", "starting_structure": "a calculated one from the Open Quantum Materials Database"}, "values": {"anisotropy_constant_MJ_per_m3": 0.0028, "anisotropy_energy_meV_per_magnetic_atom": 0.0017, "easy_axis": "b", "hard_axis": "[0.76 0 1]", "direction_is_clear_of_the_known_error": false, "orbital_moments_μB": {"spins along b": {"Mn": -0.022, "O2": 0.001}, "spins along [1 0 −0.44]": {"Mn": -0.02, "O2": 0.004}}}, "ground_state": {"method": "r²SCAN+U", "program": "dft", "energy_above_hull_meV_per_atom": 91, "magnetic_order": "antiferromagnetic"}, "notes_on_the_results": {"notes": ["In the calculated order, spins are opposed in all of the Mn–Mn pairs at 3.98 Å and in all at 4.76 Å. The real crystal's pattern can be another.", "These values may be far off, even in sign, since it is an insulator whose Mn has 2 of one spin's d orbitals, and none of the other's, over 80% full.", "Spin–orbit coupling is added to the collinear state by second variation. In r²SCAN the spin moments within atomic spheres are Mn ±1.47, O1 ±0.04, O2 ±0.06 μB. This calculation leaves out the U, so its moments and gap differ from the ground state's. Without spin–orbit coupling, and on a rough k-mesh, the gap is about 1.9 eV.", "The easiest direction comes out as b. Spins along [1 0 −0.44] cost 0.0017 meV per magnetic atom more, and along [0.76 0 1], the hardest, 0.0096. The barrier between the first two is K = 0.0028 MJ/m³, to within about 0.0046 from the k-points and their smearing. K is too near its error, so which direction is easier isn't settled.", "In meV per magnetic atom, the energy along [1 0 −0.44] less that along b is made of +0.0004 from spin–orbit coupling in second variation and +0.0013 from the dipolar fields between the atoms (without a sample's shape). Half the change in each element's spin–orbit energy is Ca −0.0003, Mg +0.0000, Mn +0.0010, O −0.0003, F +0.0000. That splits what two elements cause together equally between them, and would add up to the first part if second order were exact.", "Orbital moments are means over a site's atoms, projected on orthogonalised (Löwdin) atomic orbitals, in second variation, and positive where parallel to the atom's spin.", "The dipolar part is summed over the spin density of the run without spin–orbit coupling. It leaves out each atom's field on itself, taking an atom to be all the points that lie nearest to it. With touching spheres as the atoms, it would be +0.0000 meV per magnetic atom, in place of +0.0013.", "In its projected form, r²SCAN sees the spin density only along the direction that is being tested, so a tilt of the spins away from that direction has no exchange field.", "The finest k-mesh has 384 points, with a smearing of 0.05 eV. The directions are compared by their free energies at that smearing. The PAW data and the cutoff, of 627 eV, are the defaults of the DFT code."]}, "run_times": {"this_property": ["r²SCAN single point (16 atoms, 48 k-points, spin-polarised): 26 s on 4 vCPUs (Intel Xeon).", "NumPy and SciPy, dipolar sum over the spin density: 14 s on 4 vCPUs (Intel Xeon).", "r²SCAN single point with force-theorem magnetic anisotropy, continued from the converged state (16 atoms, 48 k-points, 384-point k-mesh for the non-self-consistent bands, spin-polarised): 3.2 min on 4 vCPUs (Intel Xeon).", "Together these used 16 vCPU-minutes."]}}